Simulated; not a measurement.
{"formula": "LiNi2P2", "space_group": "I4/mmm", "property": "orbital make-up of the electronic states", "method": {"name": "r²SCAN, with Löwdin's projections of the states", "program": "our DFT code", "known_error": "In our tests on 61 crystals, our DFT code and VASP agreed within 0.05 eV on a centre and 1 point on a share nine times in ten, but another choice of orbitals often changes a share by 10 to 60% of itself, and typically moves a centre by 0.1 eV, or by 0.3 for an early metal's d and 0.7 for a metal's p."}, "notes": ["Our DFT code projects the states on free atoms' orbitals, made orthogonal by Löwdin's method, and our own script averages over energy, so counts and shares are approximate.", "A shell's centre is the mean energy of the middle 80% of its filled states, over all its element's atoms, and its marks are the means around their 10% and 90% points. Its count includes its share of the bonds, so a formally empty shell has one too.", "Energies are from the Fermi level, and states are counted down to −12 eV, or −17 for P 3p. A shell may have gaps between its marks, so its centre is a mean and needn't be a level. Weight in a distant band can pull a mark far out, and the centre too.", "Densities of states are of both spins, and are converged to about 5%, except beside narrow peaks and in dips. Those at the Fermi level are averaged over about 0.1 eV, so beside a steep edge they take in its tail.", "The rest of the states lies in shells that aren't named, such as most elements' outer s, or in no orbital, as between the atoms. Most metals' empty p shells aren't projected on, so their neighbours' counts and shares take in part of that weight."], "structure": {"cell": {"a": 3.733, "c": 9.143}, "sites": [["Li", "2a", 0, 0, 0], ["Ni", "4d", 0, 0.5, 0.25], ["P", "4e", 0, 0, 0.3817]], "relaxed_in": "r²SCAN", "starting_structure": "a measured one from the Crystallography Open Database"}, "values": {"filled_shells": {"Ni 3d": {"electrons_per_atom": 8.9, "centre_eV": -2.63, "lower_mark_eV": -4.7, "upper_mark_eV": -0.9}, "P 3p": {"electrons_per_atom": 3.9, "centre_eV": -5.07, "lower_mark_eV": -8.1, "upper_mark_eV": -1.5}}, "states_at_the_fermi_level_per_eV_per_atom": 0.48, "mean_states_per_eV_per_atom_in_ranges_from_the_fermi_level": {"−1.5 to 0 eV": 0.59, "−0.3 to 0 eV": 0.49, "0 to 0.3 eV": 0.48, "0 to 1.5 eV": 0.3}, "shares_at_the_fermi_level_percent": {"Ni 3d": 58, "P 3p": 33, "the rest": 10}, "states_at_the_fermi_level_per_eV_per_atom_of_its_element": {"Ni 3d": 0.69, "P 3p": 0.39}}, "ground_state": {"method": "r²SCAN", "program": "our DFT code", "energy_above_hull_meV_per_atom": 0, "magnetic_order": "none"}, "notes_on_the_results": {"notes": ["Within 1.5 eV of the Fermi level the density of states, per eV and atom and averaged over about 0.1 eV, is highest (0.79) at −1.45 eV. Within 1.5 eV of the Fermi level it is lowest (0.17) at the upper end of that range."]}, "run_times": {"this_property": ["Our DFT code, r²SCAN single point with density of states (5 atoms, 10×10×10 k-mesh, 19×19×19 k-mesh for the density of states): 20 s on 4 vCPUs (AMD EPYC)."]}}